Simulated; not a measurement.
{"formula": "Nb2CAs", "space_group": "P6_3/mmc", "property": "relaxed structure and ground state", "method": {"name": "r²SCAN+D3", "program": "dft", "in_general": "The crystal is relaxed with density functional theory in a plane-wave PAW code, using r²SCAN+D3, with spin. That is r²SCAN, a meta-GGA functional, with the D3(BJ) correction for dispersion forces. DFT starts from a learned potential's guess (PET-MAD or PET-OMat) where that lies near the starting structure, and from the starting structure too where the guess goes far. A few collinear magnetic orders are tried wherever a moment survives, and the relaxation keeps the starting symmetry unless such an order lowers it. All this is at 0 K, for perfectly ordered crystals, without zero-point energy, spin–orbit coupling or a Hubbard U. D3 adds an attraction between pairs of atoms, whose strength goes by their elements and their numbers of neighbours. It is used with Becke–Johnson damping and without its three-body term. D4 has one, but its pair terms differ too, since they depend on charges and have other fitted numbers. In the binding between layers, chains or molecules, that difference outweighed the triples in about half of 38 crystals that we compared. For some elements the pairs' strength can change abruptly with the number of neighbours, which put steps of up to 75 meV per atom in the energies of their measured crystals as we scaled the cells. Such steps turned up with Cr, Mn, Fe, Co, Ni, Ge, Mo, Tc, Ru, Pd, In, Sn, W, Re, Tl and Pb, though seldom with some of them."}, "structure": {"cell": {"a": 3.326, "c": 11.841}, "sites": [["Nb", "4f", "1/3", "2/3", 0.5946], ["C", "2a", 0, 0, 0], ["As", "2c", "1/3", "2/3", 0.25]], "relaxed_in": "r²SCAN+D3", "starting_structure": "a calculated one from the Materials Project", "before_relaxation": {"space_group": "P6_3/mmc", "cell": {"a": 3.357, "c": 11.932}, "sites": [["Nb", "4f", "1/3", "2/3", 0.5947], ["C", "2a", 0, 0, 0], ["As", "2c", "1/3", "2/3", 0.25]]}}, "values": {"volume_Å3_per_atom": 14.18, "density_g_per_cm3": 7.99, "formation_energy_eV_per_atom": -0.78, "band_gap_eV": 0.0, "magnetic_order": "none"}, "notes_on_the_results": {"notes": ["Relaxed Nb₂CAs: space group P6_3/mmc, 8 atoms in the primitive cell, 14.18 Å³ per atom, 7.99 g/cm³", "Neighbours: Nb has 3 C at 2.22 Å, 3 As at 2.66 Å and 9 Nb (3 at 2.95 and 6 at 3.33 Å) [NbC₃As₃ octahedron, angles 77 to 97°]. C has 6 Nb at 2.22 Å. As has 6 Nb at 2.66 Å.", "Formation energy: −0.780 eV per atom, from bcc Nb (space group Im-3m), graphite (space group P6_3/mmc) and grey As (space group R-3m).", "Magnetism: no moments. No lower state came from starting with parallel spins.", "Band gap (r²SCAN+D3): none, so it is a metal. The density of states at the Fermi level, averaged over about 0.1 eV, is 0.33 per eV per atom."]}, "run_times": {"this_calculation": ["r²SCAN+D3 single point, 5 runs (8 atoms): from 3 s (363 k-points, light settings) to 12 s (363 k-points, spin-polarised, light settings) on 4 vCPUs, summing to 42 s.", "r²SCAN+D3 relaxation (8 atoms, 484 k-points, 6 steps): 51 s on 4 vCPUs (Intel Xeon).", "r²SCAN+D3 relaxation (8 atoms, 1,125 k-points, 4 steps): 8 s on 16 vCPUs (AMD EPYC).", "r²SCAN+D3 single point with band energies (8 atoms, 576 k-points, bands at 184 k-points): 28 s on 4 vCPUs (Intel Xeon).", "s-dftd3, D3 dispersion energies at several volumes (8 atoms): 1 s on 4 vCPUs (AMD EPYC).", "Together these used 10 vCPU-minutes."]}}